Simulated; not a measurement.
{"series": "A free film of ZrO2, 6 layers of cations thick, with 4 in each, at its crystal's own lattice, doped with 1 × (1 Be for Zr and 1 O vacancy) in the cell", "what_changes": "the phase and its face", "about": "These values are gathered from the members' own records, and the series may have further members that aren't given here. A pair of members is compared in the methods that have both. The methods disagree on it if two put it in opposite orders, each by more than any stated margin, and it's otherwise too close to tell if one is within that margin. Signs are counted likewise. A percentage is null where the mean size is within the margin. Agreement between methods doesn't show that they're right.", "quantities": [{"quantity": "the segregation energy from the middle to the top layer, in eV for each atom of the first-named dopant", "methods_and_checks": ["Single points, in VASP unless another code is named, on r²SCAN+rVV10 structures that the learned potential PET-MAD searched, at 0 K with static nuclei. One-shot HSE06 is HSE06's energy and levels on r²SCAN+rVV10's orbitals, without self-consistency. Each member is in the lowest form that was found to keep its phase and its dopants' depth, and their sites in those needn't be alike. r²SCAN+rVV10's segregation energies, against 4 estimated from annealed surfaces (Y in ZrO2 and Al2O3, Ca in MgO and Mg in Al2O3): 143% off on average (our mark is 50%), and 3 are too large in size; 4 of 4 have the right sign. This missed our marks. Their trends across dopants, and the solution energies, are unchecked. A search with twice the effort, from another seed, found a lower form, by over 0.05 eV a cell, in 3 of 35 of the dopants' depths that keep their phase. The largest gain was 1.05 eV a cell, or 70% of their mean solution energy."], "members": [{"member": "monoclinic (P2₁/c), (-111)", "note": "Its record lists doubts. With the dopants in the second layer, the O vacancy has ended at or partly at the top face, so the values there include its own segregation.", "r²SCAN+rVV10": -2.121, "r²SCAN": -1.972, "PBEsol": -1.881, "LDA": -2.035, "one-shot HSE06": -1.952}, {"member": "monoclinic (P2₁/c), (001)", "note": "Its record lists doubts.", "r²SCAN+rVV10": -1.868, "r²SCAN": -1.786, "PBEsol": -1.695, "LDA": -1.841, "one-shot HSE06": -1.785}, {"member": "polar orthorhombic (Pca2₁), (001), with 2 × (OH⁻ added on the polarisation's positive face and H⁺ added on its negative one)", "note": "Its record lists doubts. With the dopants in the middle, the bonds of a face's layer change by 0.49 Å, though the film passes our mark, so the values that count from it include that rearrangement. Its top is the polarisation's negative face.", "r²SCAN+rVV10": -1.348, "r²SCAN": -1.225, "PBEsol": -1.209, "LDA": -1.388, "one-shot HSE06": -1.268}, {"member": "polar orthorhombic (Pca2₁), (100)", "note": "Its record lists doubts. With the dopants in the middle, the bonds of a face's layer change by 0.31 Å, though the film passes our mark, so the values that count from it include that rearrangement.", "r²SCAN+rVV10": -1.986, "r²SCAN": -1.834, "PBEsol": -1.868, "LDA": -2.03, "one-shot HSE06": -1.778}, {"member": "tetragonal (P4₂/nmc), (101)", "note": "Its record lists doubts.", "r²SCAN+rVV10": -1.562, "r²SCAN": -1.485, "PBEsol": -1.388, "LDA": -1.581, "one-shot HSE06": -1.569}], "agreement": {"margin": 0.03, "all methods": {"on_each_member's_sign": {"agree": 5, "disagree": 0}, "on_each_pair's_order": {"agree": 8, "disagree": 0, "too_close_to_tell": 2}}, "r²SCAN against r²SCAN+rVV10": {"on_each_member's_sign": {"agree": 5, "disagree": 0}, "on_each_pair's_order": {"agree": 10, "disagree": 0}, "mean_difference": 0.117, "mean_absolute_difference_as_percent_of_the_mean_size": 6.6, "mean_absolute_difference_in_changes_between_members_as_percent_of_their_mean_size": 11.0}, "PBEsol against r²SCAN+rVV10": {"on_each_member's_sign": {"agree": 5, "disagree": 0}, "on_each_pair's_order": {"agree": 9, "disagree": 0, "too_close_to_tell": 1}, "mean_difference": 0.169, "mean_absolute_difference_as_percent_of_the_mean_size": 9.5, "mean_absolute_difference_in_changes_between_members_as_percent_of_their_mean_size": 14.2}, "LDA against r²SCAN+rVV10": {"on_each_member's_sign": {"agree": 5, "disagree": 0}, "on_each_pair's_order": {"agree": 9, "disagree": 0, "too_close_to_tell": 1}, "mean_difference": 0.002, "mean_absolute_difference_as_percent_of_the_mean_size": 2.4, "mean_absolute_difference_in_changes_between_members_as_percent_of_their_mean_size": 16.6}, "one-shot HSE06 against r²SCAN+rVV10": {"on_each_member's_sign": {"agree": 5, "disagree": 0}, "on_each_pair's_order": {"agree": 9, "disagree": 0, "too_close_to_tell": 1}, "mean_difference": 0.107, "mean_absolute_difference_as_percent_of_the_mean_size": 6.2, "mean_absolute_difference_in_changes_between_members_as_percent_of_their_mean_size": 26.3}}}, {"quantity": "the segregation energy from the middle to the second layer, in eV for each atom of the first-named dopant", "methods_and_checks": ["Single points, in VASP unless another code is named, on r²SCAN+rVV10 structures that the learned potential PET-MAD searched, at 0 K with static nuclei. One-shot HSE06 is HSE06's energy and levels on r²SCAN+rVV10's orbitals, without self-consistency. Each member is in the lowest form that was found to keep its phase and its dopants' depth, and their sites in those needn't be alike. r²SCAN+rVV10's segregation energies, against 4 estimated from annealed surfaces (Y in ZrO2 and Al2O3, Ca in MgO and Mg in Al2O3): 143% off on average (our mark is 50%), and 3 are too large in size; 4 of 4 have the right sign. This missed our marks. Their trends across dopants, and the solution energies, are unchecked. A search with twice the effort, from another seed, found a lower form, by over 0.05 eV a cell, in 3 of 35 of the dopants' depths that keep their phase. The largest gain was 1.05 eV a cell, or 70% of their mean solution energy."], "members": [{"member": "monoclinic (P2₁/c), (-111)", "note": "Its record lists doubts. With the dopants in the second layer, the O vacancy has ended at or partly at the top face, so the values there include its own segregation.", "r²SCAN+rVV10": -0.78, "r²SCAN": -0.631, "PBEsol": -0.663, "LDA": -0.86, "one-shot HSE06": -0.581}, {"member": "monoclinic (P2₁/c), (001)", "note": "Its record lists doubts.", "r²SCAN+rVV10": -0.673, "r²SCAN": -0.668, "PBEsol": -0.674, "LDA": -0.616, "one-shot HSE06": -0.723}, {"member": "polar orthorhombic (Pca2₁), (100)", "note": "Its record lists doubts. With the dopants in the middle, the bonds of a face's layer change by 0.31 Å, though the film passes our mark, so the values that count from it include that rearrangement.", "r²SCAN+rVV10": -0.722, "r²SCAN": -0.675, "PBEsol": -0.865, "LDA": -0.917, "one-shot HSE06": -0.778}, {"member": "tetragonal (P4₂/nmc), (101)", "note": "Its record lists doubts.", "r²SCAN+rVV10": -0.927, "r²SCAN": -0.885, "PBEsol": -0.943, "LDA": -1.105, "one-shot HSE06": -0.998}], "agreement": {"margin": 0.03, "all methods": {"on_each_member's_sign": {"agree": 4, "disagree": 0}, "on_each_pair's_order": {"agree": 3, "disagree": 2, "too_close_to_tell": 1}}, "r²SCAN against r²SCAN+rVV10": {"on_each_member's_sign": {"agree": 4, "disagree": 0}, "on_each_pair's_order": {"agree": 3, "disagree": 2, "too_close_to_tell": 1}, "mean_difference": 0.0607, "mean_absolute_difference_as_percent_of_the_mean_size": 7.8, "mean_absolute_difference_in_changes_between_members_as_percent_of_their_mean_size": 53.3}, "PBEsol against r²SCAN+rVV10": {"on_each_member's_sign": {"agree": 4, "disagree": 0}, "on_each_pair's_order": {"agree": 4, "disagree": 1, "too_close_to_tell": 1}, "mean_difference": -0.0107, "mean_absolute_difference_as_percent_of_the_mean_size": 8.9, "mean_absolute_difference_in_changes_between_members_as_percent_of_their_mean_size": 97.0}, "LDA against r²SCAN+rVV10": {"on_each_member's_sign": {"agree": 4, "disagree": 0}, "on_each_pair's_order": {"agree": 5, "disagree": 1}, "mean_difference": -0.099, "mean_absolute_difference_as_percent_of_the_mean_size": 16.4, "mean_absolute_difference_in_changes_between_members_as_percent_of_their_mean_size": 104.1}, "one-shot HSE06 against r²SCAN+rVV10": {"on_each_member's_sign": {"agree": 4, "disagree": 0}, "on_each_pair's_order": {"agree": 4, "disagree": 2}, "mean_difference": 0.0055, "mean_absolute_difference_as_percent_of_the_mean_size": 12.1, "mean_absolute_difference_in_changes_between_members_as_percent_of_their_mean_size": 99.5}}}, {"quantity": "the segregation energy from the second to the top layer, in eV for each atom of the first-named dopant", "methods_and_checks": ["Single points, in VASP unless another code is named, on r²SCAN+rVV10 structures that the learned potential PET-MAD searched, at 0 K with static nuclei. One-shot HSE06 is HSE06's energy and levels on r²SCAN+rVV10's orbitals, without self-consistency. Each member is in the lowest form that was found to keep its phase and its dopants' depth, and their sites in those needn't be alike. r²SCAN+rVV10's segregation energies, against 4 estimated from annealed surfaces (Y in ZrO2 and Al2O3, Ca in MgO and Mg in Al2O3): 143% off on average (our mark is 50%), and 3 are too large in size; 4 of 4 have the right sign. This missed our marks. Their trends across dopants, and the solution energies, are unchecked. A search with twice the effort, from another seed, found a lower form, by over 0.05 eV a cell, in 3 of 35 of the dopants' depths that keep their phase. The largest gain was 1.05 eV a cell, or 70% of their mean solution energy."], "members": [{"member": "monoclinic (P2₁/c), (-111)", "note": "Its record lists doubts. With the dopants in the second layer, the O vacancy has ended at or partly at the top face, so the values there include its own segregation.", "r²SCAN+rVV10": -1.341, "r²SCAN": -1.341, "PBEsol": -1.218, "LDA": -1.176, "one-shot HSE06": -1.371}, {"member": "monoclinic (P2₁/c), (001)", "note": "Its record lists doubts.", "r²SCAN+rVV10": -1.195, "r²SCAN": -1.118, "PBEsol": -1.021, "LDA": -1.225, "one-shot HSE06": -1.063}, {"member": "polar orthorhombic (Pca2₁), (100)", "note": "Its record lists doubts. With the dopants in the middle, the bonds of a face's layer change by 0.31 Å, though the film passes our mark, so the values that count from it include that rearrangement.", "r²SCAN+rVV10": -1.265, "r²SCAN": -1.159, "PBEsol": -1.003, "LDA": -1.114, "one-shot HSE06": -1.0}, {"member": "tetragonal (P4₂/nmc), (101)", "note": "Its record lists doubts.", "r²SCAN+rVV10": -0.635, "r²SCAN": -0.6, "PBEsol": -0.445, "LDA": -0.476, "one-shot HSE06": -0.571}], "agreement": {"margin": 0.03, "all methods": {"on_each_member's_sign": {"agree": 4, "disagree": 0}, "on_each_pair's_order": {"agree": 4, "disagree": 2}}, "r²SCAN against r²SCAN+rVV10": {"on_each_member's_sign": {"agree": 4, "disagree": 0}, "on_each_pair's_order": {"agree": 6, "disagree": 0}, "mean_difference": 0.0545, "mean_absolute_difference_as_percent_of_the_mean_size": 4.9, "mean_absolute_difference_in_changes_between_members_as_percent_of_their_mean_size": 16.5}, "PBEsol against r²SCAN+rVV10": {"on_each_member's_sign": {"agree": 4, "disagree": 0}, "on_each_pair's_order": {"agree": 5, "disagree": 0, "too_close_to_tell": 1}, "mean_difference": 0.187, "mean_absolute_difference_as_percent_of_the_mean_size": 16.9, "mean_absolute_difference_in_changes_between_members_as_percent_of_their_mean_size": 19.8}, "LDA against r²SCAN+rVV10": {"on_each_member's_sign": {"agree": 4, "disagree": 0}, "on_each_pair's_order": {"agree": 4, "disagree": 2}, "mean_difference": 0.111, "mean_absolute_difference_as_percent_of_the_mean_size": 11.4, "mean_absolute_difference_in_changes_between_members_as_percent_of_their_mean_size": 27.1}, "one-shot HSE06 against r²SCAN+rVV10": {"on_each_member's_sign": {"agree": 4, "disagree": 0}, "on_each_pair's_order": {"agree": 5, "disagree": 1}, "mean_difference": 0.108, "mean_absolute_difference_as_percent_of_the_mean_size": 11.1, "mean_absolute_difference_in_changes_between_members_as_percent_of_their_mean_size": 43.6}}}, {"quantity": "the solution energy in the middle, against the dopants' and the host's own compounds, in eV for each atom of the first-named dopant", "methods_and_checks": ["Single points, in VASP unless another code is named, on r²SCAN+rVV10 structures that the learned potential PET-MAD searched, at 0 K with static nuclei. One-shot HSE06 is HSE06's energy and levels on r²SCAN+rVV10's orbitals, without self-consistency. Each member is in the lowest form that was found to keep its phase and its dopants' depth, and their sites in those needn't be alike. r²SCAN+rVV10's segregation energies, against 4 estimated from annealed surfaces (Y in ZrO2 and Al2O3, Ca in MgO and Mg in Al2O3): 143% off on average (our mark is 50%), and 3 are too large in size; 4 of 4 have the right sign. This missed our marks. Their trends across dopants, and the solution energies, are unchecked. A search with twice the effort, from another seed, found a lower form, by over 0.05 eV a cell, in 3 of 35 of the dopants' depths that keep their phase. The largest gain was 1.05 eV a cell, or 70% of their mean solution energy."], "members": [{"member": "monoclinic (P2₁/c), (-111)", "note": "Its record lists doubts. With the dopants in the second layer, the O vacancy has ended at or partly at the top face, so the values there include its own segregation.", "r²SCAN+rVV10": 3.238, "r²SCAN": 3.039, "PBEsol": 2.943, "LDA": 3.194, "one-shot HSE06": 2.955}, {"member": "monoclinic (P2₁/c), (001)", "note": "Its record lists doubts.", "r²SCAN+rVV10": 2.505, "r²SCAN": 2.419, "PBEsol": 2.359, "LDA": 2.505, "one-shot HSE06": 2.441}, {"member": "polar orthorhombic (Pca2₁), (001), with 2 × (OH⁻ added on the polarisation's positive face and H⁺ added on its negative one)", "note": "Its record lists doubts. With the dopants in the middle, the bonds of a face's layer change by 0.49 Å, though the film passes our mark, so the values that count from it include that rearrangement. Its top is the polarisation's negative face.", "r²SCAN+rVV10": 1.611, "r²SCAN": 1.35, "PBEsol": 1.338, "LDA": 1.673, "one-shot HSE06": 1.203}, {"member": "polar orthorhombic (Pca2₁), (100)", "note": "Its record lists doubts. With the dopants in the middle, the bonds of a face's layer change by 0.31 Å, though the film passes our mark, so the values that count from it include that rearrangement.", "r²SCAN+rVV10": 2.368, "r²SCAN": 2.202, "PBEsol": 2.118, "LDA": 2.29, "one-shot HSE06": 2.11}, {"member": "tetragonal (P4₂/nmc), (101)", "note": "Its record lists doubts.", "r²SCAN+rVV10": 2.735, "r²SCAN": 2.511, "PBEsol": 2.403, "LDA": 2.79, "one-shot HSE06": 2.409}], "agreement": {"margin": 0.03, "all methods": {"on_each_member's_sign": {"agree": 5, "disagree": 0}, "on_each_pair's_order": {"agree": 9, "disagree": 1}}, "r²SCAN against r²SCAN+rVV10": {"on_each_member's_sign": {"agree": 5, "disagree": 0}, "on_each_pair's_order": {"agree": 10, "disagree": 0}, "mean_difference": -0.187, "mean_absolute_difference_as_percent_of_the_mean_size": 7.5, "mean_absolute_difference_in_changes_between_members_as_percent_of_their_mean_size": 11.3}, "PBEsol against r²SCAN+rVV10": {"on_each_member's_sign": {"agree": 5, "disagree": 0}, "on_each_pair's_order": {"agree": 10, "disagree": 0}, "mean_difference": -0.259, "mean_absolute_difference_as_percent_of_the_mean_size": 10.4, "mean_absolute_difference_in_changes_between_members_as_percent_of_their_mean_size": 11.5}, "LDA against r²SCAN+rVV10": {"on_each_member's_sign": {"agree": 5, "disagree": 0}, "on_each_pair's_order": {"agree": 10, "disagree": 0}, "mean_difference": -0.001, "mean_absolute_difference_as_percent_of_the_mean_size": 1.9, "mean_absolute_difference_in_changes_between_members_as_percent_of_their_mean_size": 10.5}, "one-shot HSE06 against r²SCAN+rVV10": {"on_each_member's_sign": {"agree": 5, "disagree": 0}, "on_each_pair's_order": {"agree": 9, "disagree": 1}, "mean_difference": -0.268, "mean_absolute_difference_as_percent_of_the_mean_size": 10.7, "mean_absolute_difference_in_changes_between_members_as_percent_of_their_mean_size": 20.9}}}, {"quantity": "the solution energy in the top layer, against the dopants' and the host's own compounds, in eV for each atom of the first-named dopant", "methods_and_checks": ["Single points, in VASP unless another code is named, on r²SCAN+rVV10 structures that the learned potential PET-MAD searched, at 0 K with static nuclei. One-shot HSE06 is HSE06's energy and levels on r²SCAN+rVV10's orbitals, without self-consistency. Each member is in the lowest form that was found to keep its phase and its dopants' depth, and their sites in those needn't be alike. r²SCAN+rVV10's segregation energies, against 4 estimated from annealed surfaces (Y in ZrO2 and Al2O3, Ca in MgO and Mg in Al2O3): 143% off on average (our mark is 50%), and 3 are too large in size; 4 of 4 have the right sign. This missed our marks. Their trends across dopants, and the solution energies, are unchecked. A search with twice the effort, from another seed, found a lower form, by over 0.05 eV a cell, in 3 of 35 of the dopants' depths that keep their phase. The largest gain was 1.05 eV a cell, or 70% of their mean solution energy."], "members": [{"member": "monoclinic (P2₁/c), (-111)", "note": "Its record lists doubts. With the dopants in the second layer, the O vacancy has ended at or partly at the top face, so the values there include its own segregation.", "r²SCAN+rVV10": 1.117, "r²SCAN": 1.067, "PBEsol": 1.062, "LDA": 1.159, "one-shot HSE06": 1.002}, {"member": "monoclinic (P2₁/c), (001)", "note": "Its record lists doubts.", "r²SCAN+rVV10": 0.637, "r²SCAN": 0.633, "PBEsol": 0.664, "LDA": 0.664, "one-shot HSE06": 0.655}, {"member": "polar orthorhombic (Pca2₁), (001), with 2 × (OH⁻ added on the polarisation's positive face and H⁺ added on its negative one)", "note": "Its record lists doubts. With the dopants in the middle, the bonds of a face's layer change by 0.49 Å, though the film passes our mark, so the values that count from it include that rearrangement. Its top is the polarisation's negative face.", "r²SCAN+rVV10": 0.262, "r²SCAN": 0.125, "PBEsol": 0.128, "LDA": 0.286, "one-shot HSE06": -0.065}, {"member": "polar orthorhombic (Pca2₁), (100)", "note": "Its record lists doubts. With the dopants in the middle, the bonds of a face's layer change by 0.31 Å, though the film passes our mark, so the values that count from it include that rearrangement.", "r²SCAN+rVV10": 0.381, "r²SCAN": 0.368, "PBEsol": 0.25, "LDA": 0.26, "one-shot HSE06": 0.331}, {"member": "tetragonal (P4₂/nmc), (101)", "note": "Its record lists doubts.", "r²SCAN+rVV10": 1.173, "r²SCAN": 1.025, "PBEsol": 1.015, "LDA": 1.209, "one-shot HSE06": 0.84}], "agreement": {"margin": 0.03, "all methods": {"on_each_member's_sign": {"agree": 4, "disagree": 1}, "on_each_pair's_order": {"agree": 8, "disagree": 1, "too_close_to_tell": 1}}, "r²SCAN against r²SCAN+rVV10": {"on_each_member's_sign": {"agree": 5, "disagree": 0}, "on_each_pair's_order": {"agree": 9, "disagree": 1}, "mean_difference": -0.0704, "mean_absolute_difference_as_percent_of_the_mean_size": 9.9, "mean_absolute_difference_in_changes_between_members_as_percent_of_their_mean_size": 16.1}, "PBEsol against r²SCAN+rVV10": {"on_each_member's_sign": {"agree": 5, "disagree": 0}, "on_each_pair's_order": {"agree": 9, "disagree": 1}, "mean_difference": -0.0902, "mean_absolute_difference_as_percent_of_the_mean_size": 14.1, "mean_absolute_difference_in_changes_between_members_as_percent_of_their_mean_size": 17.6}, "LDA against r²SCAN+rVV10": {"on_each_member's_sign": {"agree": 5, "disagree": 0}, "on_each_pair's_order": {"agree": 9, "disagree": 0, "too_close_to_tell": 1}, "mean_difference": 0.0016, "mean_absolute_difference_as_percent_of_the_mean_size": 7.0, "mean_absolute_difference_in_changes_between_members_as_percent_of_their_mean_size": 13.2}, "one-shot HSE06 against r²SCAN+rVV10": {"on_each_member's_sign": {"agree": 4, "disagree": 1}, "on_each_pair's_order": {"agree": 9, "disagree": 1}, "mean_difference": -0.161, "mean_absolute_difference_as_percent_of_the_mean_size": 23.6, "mean_absolute_difference_in_changes_between_members_as_percent_of_their_mean_size": 38.3}}}, {"quantity": "the change in the top's vacuum level over the bottom's, with the dopants in the top layer, in eV", "methods_and_checks": [{"for": ["monoclinic (P2₁/c), (-111)", "monoclinic (P2₁/c), (001)", "polar orthorhombic (Pca2₁), (100)", "tetragonal (P4₂/nmc), (101)"], "about": "Single points, in VASP unless another code is named, on r²SCAN+rVV10 structures that the learned potential PET-MAD searched, at 0 K with static nuclei. One-shot HSE06 is HSE06's energy and levels on r²SCAN+rVV10's orbitals, without self-consistency. Each member is in the lowest form that was found to keep its phase and its dopants' depth, and their sites in those needn't be alike. It hasn't been checked against measurements. A search with twice the effort, from another seed, found a lower form, by over 0.05 eV a cell, in 3 of 35 of the dopants' depths that keep their phase. The largest gain was 1.05 eV a cell, or 70% of their mean solution energy. A doped film often has several nearly tied forms, and which is lowest can change the vacuum's step by 1 eV, or as much as its whole size."}, {"for": ["polar orthorhombic (Pca2₁), (001), with 2 × (OH⁻ added on the polarisation's positive face and H⁺ added on its negative one)"], "about": "Single points, in VASP unless another code is named, on r²SCAN+rVV10 structures that the learned potential PET-MAD searched, at 0 K with static nuclei. One-shot HSE06 is HSE06's energy and levels on r²SCAN+rVV10's orbitals, without self-consistency. Each member is in the lowest form that was found to keep its phase and its dopants' depth, and their sites in those needn't be alike. It hasn't been checked against measurements. A search with twice the effort, from another seed, found a lower form, by over 0.05 eV a cell, in 3 of 35 of the dopants' depths that keep their phase. The largest gain was 1.05 eV a cell, or 70% of their mean solution energy. With hydrogen on the faces, the levels depend on which of several nearly tied arrangements is lowest. In 33 of our first 94 watered films with several forms, those within 0.1 eV of each other differed by over 0.5 eV in the vacuum's step, and by up to 1.9 eV, or 30% of an ionisation energy. A doped film often has several nearly tied forms, and which is lowest can change the vacuum's step by 1 eV, or as much as its whole size."}], "members": [{"member": "monoclinic (P2₁/c), (-111)", "note": "Its record lists doubts. With the dopants in the second layer, the O vacancy has ended at or partly at the top face, so the values there include its own segregation.", "r²SCAN+rVV10": 0.25, "r²SCAN": 0.26, "PBEsol": 0.23, "LDA": 0.23}, {"member": "monoclinic (P2₁/c), (001)", "note": "Its record lists doubts. "}, {"member": "polar orthorhombic (Pca2₁), (001), with 2 × (OH⁻ added on the polarisation's positive face and H⁺ added on its negative one)", "note": "Its record lists doubts. With the dopants in the middle, the bonds of a face's layer change by 0.49 Å, though the film passes our mark, so the values that count from it include that rearrangement. Its top is the polarisation's negative face.", "r²SCAN+rVV10": 0.33, "r²SCAN": 0.33, "PBEsol": 0.3, "LDA": 0.3}, {"member": "polar orthorhombic (Pca2₁), (100)", "note": "Its record lists doubts. With the dopants in the middle, the bonds of a face's layer change by 0.31 Å, though the film passes our mark, so the values that count from it include that rearrangement.", "r²SCAN+rVV10": 0.08, "r²SCAN": 0.08, "PBEsol": 0.06, "LDA": 0.06}, {"member": "tetragonal (P4₂/nmc), (101)", "note": "Its record lists doubts.", "r²SCAN+rVV10": -0.09, "r²SCAN": -0.09, "PBEsol": -0.12, "LDA": -0.11}]}]}